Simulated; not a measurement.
{"formula": "Cu2ScInO4", "space_group": "P-3m1", "property": "point defect", "of": {"defect": "N on O's site", "site": ["O", "2d", "1/3", "2/3", 0.4056]}, "method": {"name": "HSE06 supercell at one k-point, with the atoms held where r²SCAN left them after a search in PBEsol, and corrected for its size", "program": "VASP 6.6.1, with our DFT code for the band gap and the permittivities, and pydefect 0.10.1 for the correction", "known_error": "Only two deep acceptors' levels were checked, which were 0.06 and 0.13 eV deeper than measured; it binds localised holes less deeply than our study in r²SCAN, by up to 2 eV in the widest gaps."}, "notes": ["Charges from +1 to −1 were calculated, in a supercell of 72 atoms whose images lie 9.8 Å apart. There, at one mean-value k-point, away from Γ, VASP relaxed nine defect structures with PBEsol, and then, with r²SCAN, the best at each charge that the defect held. A relaxation stops, often at its first step in the second functional, once it is predicted to gain under 4 meV more in the first or 8 meV in the second, and that gain is counted. One that runs out of steps may have up to 50 meV left. The size correction (after Kumagai and Oba) uses a static permittivity of 7.3 to 12.2 by axis. Of two sites it is on the one that is lowest at a charge of −1, by 0.71 eV in PBEsol. Its other charges were started only there, and on another site its levels may differ.", "Only the nearest neighbours are listed, so longer bonds may be left out.", "The remaining notes are on the crystal's structure and ground state.", "r²SCAN binds monovalent Cu in oxides too weakly against divalent Cu and the metal, by about 0.1 eV for each Cu atom in our test against measurement. So it makes Cu₂O unstable against CuO and Cu, though the real one is stable.", "r²SCAN puts Cu's and Ag's filled d levels too high, so such a compound's gap is typically 0.8 to 1.5 eV too narrow, and can close."], "structure": {"cell": {"a": 3.26, "c": 11.46}, "sites": [["Cu", "2d", "1/3", "2/3", 0.2455], ["Sc", "1a", 0, 0, 0], ["In", "1b", 0, 0, 0.5], ["O", "2d", "1/3", "2/3", 0.0871], ["O", "2d", "1/3", "2/3", 0.4056]], "relaxed_in": "r²SCAN", "starting_structure": "a calculated one from the Open Quantum Materials Database"}, "values": {"host_band_gap_eV": 2.11, "stable_charges": [0, -1], "further_charges_may_be_stable": true, "transition_levels": [{"charges": "0/-1", "above_valence_band_eV": 0.43, "below_conduction_band_eV": 1.68}]}, "ground_state": {"method": "r²SCAN", "program": "our DFT code", "energy_above_hull_meV_per_atom": 19, "magnetic_order": "none"}, "notes_on_the_results": {"notes": ["VASP then ran HSE06 on two of the defect's structures and on the perfect cell, with the atoms held. Those are the states that were stable in r²SCAN or might become so, and the hybrid hasn't tested any other charge. The valence-band top is the perfect cell's highest level, moved by r²SCAN's step from its k-point to the true top, and the gap of 2.1 eV is HSE06's by our DFT code.", "As the Fermi level rises through the gap, the defect's charge goes from 0 to −1. (0/−1) lies 0.43 eV above the valence-band top and 1.68 eV below the conduction-band bottom. No positive state was found to be stable in the gap (but no starting structure put a second hole into the first one's distortion).", "Counting from the valence-band top, the study from r²SCAN's energies, in the same gap, has (0/−1) at 0.62 eV. That study's energy at a charge of 0 isn't plain r²SCAN's, whose self-interaction tends to spread a carrier. The trapped hole's energy is taken from its orbital, as calculated in the same structure without that carrier.", "At a charge of −1, it has 1 Cu at 1.80 Å and 3 In at 2.12 Å, where O had 1 Cu at 1.83 Å and 3 In at 2.17 Å. At a charge of 0, with one unpaired electron and 72% of the atoms' spin on one Cu and one N, it has 1 Cu at 1.76 Å and 3 In at 2.16 to 2.19 Å, where O had 1 Cu at 1.83 Å and 3 In at 2.17 Å.", "With self-interaction taken out, the study in r²SCAN traps a hole 0.62 eV from the valence-band top, at a charge of 0. Methods can differ by half an eV or more on such a carrier, even on one structure."]}, "run_times": {"this_property": ["Our DFT code, r²SCAN single point (8 atoms, 98 k-points): 5 s on 4 vCPUs (Intel Xeon).", "Our DFT code, HSE06 single point with band energies (8 atoms, 192 k-points, bands at 4 k-points): 53 s on 16 vCPUs (Intel Xeon).", "Our DFT code, r²SCAN single point with band energies (8 atoms, 225 k-points, bands at 4 k-points): 4 s on 4 vCPUs (Intel Xeon).", "Our DFT code, r²SCAN DFPT Γ-point phonons, permittivity and Born charges with their ground state (8 atoms, 192 k-points, further k-points of its own for the field's response): 23 s on 16 vCPUs (AMD EPYC).", "pydefect, finite-size charge corrections, 13 runs: 2 to 5 s each on 4 vCPUs, summing to 35 s.", "Its runs, timed or not, include those on the perfect crystal, and the semilocal search for the defect's structures."]}}